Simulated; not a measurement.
{"formula": "BiScRuO6", "space_group": "P-31c", "property": "electric field gradients and quadrupole couplings", "method": {"name": "r²SCAN", "program": "dft", "known_error": "In our tests on 74 crystals, none a known magnet or with a U, 83 quadrupole couplings lay typically 10% from the measured ones, but small ones can be far off, and in four salts with nearly degenerate d orbitals Fe's Mössbauer splittings were mostly 1.6 to 3 times too large."}, "notes": ["The gradients are for atoms at rest. Vzz is the tensor's principal value of largest size. A coupling is the size of eQVzz/h, for the isotope's tabulated quadrupole moment Q (Stone, IAEA, INDC(NDS)-0833, 2021, and for Bi arXiv:2503.19488). The gradients are calculated with harder PAW data than usual, which can change the gradients at elements other than Bi by about a tenth.", "Spin–orbit coupling is left out, which can move the gradients at and beside Bi. In our tests it moved some heavy elements' by next to nothing, and Bi's in Bi₂Se₃ by over half.", "The gradients are those of the magnetic state, whose order, uneven filling of the orbitals or slight distortion can give a site a gradient or an asymmetry that the structure's symmetry forbids. Where it makes a site's atoms differ, the largest is given. An NQR line leaves out the hyperfine field of that order, which would split it.", "The remaining notes are on the crystal's structure and ground state.", "Without a U, r²SCAN can turn an insulating oxide or halide with moments into a metal.", "The magnetic orders were compared without spin–orbit coupling, which is strong on Ru, and can change which is lowest.", "r²SCAN can give a metal moments that are too large, or that the real one lacks, and can choose the wrong order."], "caution": "Some of these results are doubtful; see the notes after them.", "values": {"sites": {"Bi": {"Vzz_1e21_V_per_m2": -4.28, "asymmetry": 0.0, "Vzz_axis": "along c", "isotope": "209Bi", "quadrupole_coupling_size_MHz": 43.7, "highest_NQR_line_MHz": 7.29}, "Sc": {"Vzz_1e21_V_per_m2": 1.58, "asymmetry": 0.0, "isotope": "45Sc", "quadrupole_coupling_size_MHz": 8.43, "highest_NQR_line_MHz": 1.81}, "Ru": {"Vzz_1e21_V_per_m2": -0.44, "asymmetry": 0.0, "isotope": "101Ru", "quadrupole_coupling_size_MHz": 4.86, "highest_NQR_line_MHz": 1.46}, "O": {"Vzz_1e21_V_per_m2": 8.44, "asymmetry": 0.57, "isotope": "17O", "quadrupole_coupling_size_MHz": 5.22, "highest_NQR_line_MHz": 1.48}}}, "structure": {"cell": {"a": 5.252, "c": 9.449}, "sites": [["Bi", "2b", 0, 0, 0], ["Sc", "2c", "1/3", "2/3", 0.25], ["Ru", "2d", "2/3", "1/3", 0.25], ["O", "12i", 0.0206, 0.3683, 0.635]], "relaxed_in": "r²SCAN", "starting_structure": "a calculated one from the Alexandria database"}, "ground_state": {"method": "r²SCAN", "program": "dft", "energy_above_hull_meV_per_atom": 46, "magnetic_order": "ferromagnetic"}, "notes_on_the_results": {"notes": ["By Löwdin's projections, Bi's p orbital along the axis of Vzz holds 0.52 electrons, and the two across it 0.50 each on average. These counts move charge from anions to cations, so they compare only between sites with like neighbours, and to about 0.03 electron. In our tests an imbalance of under 0.2 electron followed the gradient poorly.", "At Sc, Ru and O, a coarser mesh of k-points may change the gradient by up to a quarter, or by 0.04 × 10²¹ V/m² where it is small."]}, "run_times": {"this_property": ["r²SCAN single point with electric field gradients, 2 runs (18 atoms, spin-polarised, 800 eV cutoff): 62 s (600 k-points) and 1.9 min (1,008 k-points) on 16 vCPUs (AMD EPYC).", "r²SCAN single point (18 atoms, 600 k-points, spin-polarised): 35 s on 16 vCPUs (AMD EPYC).", "Together these used 57 vCPU-minutes."]}}